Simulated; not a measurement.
{"formula": "Cu2PuBr8", "space_group": "C2/m", "property": "magnetic ground state among collinear orders", "method": {"name": "r²SCAN+rVV10", "program": "dft", "known_error": "On compounds of Ce, Yb and the actinides in our tests, it told rightly whether a magnet has a net moment or is an antiferromagnet in 29 of 41, and gave moments to 30 of 43 that have no magnetic order."}, "notes": ["The moments are spins alone, and a site's is that within a sphere whose radius is about 0.4 of its atom's shortest bond.", "A label such as Br3 counts that element's sites, in the structure's order.", "The values with spin–orbit coupling rest on a further run, with no atom moved and the spins started along c. All the others leave it out. A small change in an actinide's spin doesn't show that the coupling matters little.", "r²SCAN binds monovalent Cu in halides too weakly against divalent Cu and the metal, by 0.3 to 0.5 eV for each Cu atom in our tests against measurement. So it makes the real CuCl, CuBr and CuI unstable, and halides with less Cu too stable.", "A partly filled 5f shell has several states in r²SCAN, and a calculation can end in one that is up to 0.1 eV per atom above the lowest, with another gap and another ranking of the magnetic orders.", "The moments on plutonium are the spins alone, without the orbital moment, which opposes the spin and is usually as large or larger. The real moments on plutonium, and their order, may be quite different, or they may vanish. With five 5f electrons plutonium's real moment is about 1 μB at most, and with six it is zero, so a larger spin here doesn't mean a larger real moment.", "r²SCAN puts the filled 5f levels of plutonium too high and the empty ones too low, so the real gap may be much wider than r²SCAN's, as it was by 1.5 to 2 eV in our tests of three dioxides."], "caution": "Some of these results are doubtful; see the notes after them.", "values": {"magnetic_order": "ferromagnetic", "kind_of_order_is_decided_in_this_method": false, "net_moment_μB_per_formula_unit": 4.0, "magnetisation_T": 0.14, "site_moments_μB": {"Cu": -0.08, "Pu": 4.21, "Br3": -0.05}, "with_spin_orbit": {"sizes_of_spin_moments_μB": {"Pu": 3.96}, "net_spin_moment_μB_per_formula_unit": 3.87}, "without_it_on_the_same_k_points": {"sizes_of_spin_moments_μB": {"Pu": 4.21}, "net_spin_moment_μB_per_formula_unit": 4.0}, "list_of_orders": [{"order": "parallel spins", "energy_meV_per_magnetic_atom": 0}, {"order": "spins opposed in none of the Pu–Pu pairs at 6.31 Å and all at 7.51 Å", "energy_meV_per_magnetic_atom": 0.1}, {"order": "spins opposed in none of the Pu–Pu pairs at 6.31 Å and half at 7.51 Å", "energy_meV_per_magnetic_atom": 0.5}, {"order": "spins opposed in all of the Pu–Pu pairs at 6.31 Å and half at 7.51 Å", "energy_meV_per_magnetic_atom": 1.1}]}, "structure": {"cell": {"a": 10.897, "b": 10.337, "c": 6.305, "beta": 104.54}, "sites": [["Cu", "4i", 0.1936, 0, 0.6616], ["Pu", "2a", 0, 0, 0], ["Br", "4i", 0.2371, 0, 0.3151], ["Br", "4i", 0.4207, 0, 0.8185], ["Br", "8j", 0.1035, 0.1877, 0.786]], "relaxed_in": "r²SCAN+rVV10", "starting_structure": "a calculated one from the Alexandria database"}, "ground_state": {"method": "r²SCAN+rVV10", "program": "dft", "energy_above_hull_meV_per_atom": 94}, "notes_on_the_results": {"notes": ["By their coarse meshes of k-points, the list's energies can be several meV off.", "The magnetic order is undecided, since the lowest states are too close to rank with confidence. One of them has opposed spins and no net moment, and the values are for another.", "This is the lowest state found from ten collinear starts. The list's distances and energies, per Pu, are from rougher runs with fewer k-points, on the structure relaxed from parallel spins. With the full k-points, and relaxed only where that promised a gain, the best other state lies 0.3 meV per Pu higher. In the rougher runs, an opposed order at +1.1 meV per Pu has a gap in r²SCAN+rVV10 that is 0.09 eV wider than parallel spins'. The list leaves out further states, from +2.4 up."]}}